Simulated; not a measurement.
{"step": "N2H4* + F* → NH2NH* + HF*", "covered_by": "F*, 10 in the cell, or 9.9 a nm²", "face": "Rh(111)", "about": "Part of a network of reactions for the thermal atomic layer deposition of Rh on itself. The slab was cut from the crystal at rev-vdW-DF2's lattice (a = 3.811 Å), and is 6.6 Å thick, with its lowest 50% of atoms held. In rev-vdW-DF2's tests of this slab with Cl, CO and an adatom, a finer k-mesh than the energies' moved an energy of adsorption by up to 0.01 eV (0.6%), a wider cell (where the site was the same) by 0.04 eV (2.1%), and more held layers by 0.06 eV (3.0%), where the percentages are of those energies' mean size. The clean slab has no moment in rev-vdW-DF2, but r²SCAN+rVV10 has a magnetic state that is 3 meV an atom lower, which isn't used.", "method": "Plane-wave PAW DFT in our DFT code. rev-vdW-DF2 made the structures and vibrations, from starts that learned potentials proposed, and r²SCAN+rVV10, optB88-vdW and RPBE are single points on those structures. optB88-vdW is close kin to rev-vdW-DF2, so their agreement shows little. RPBE has no dispersion, so it binds large fragments too weakly, to the slab and to each other. A star marks what is adsorbed. Energies are electronic, with no zero-point energy unless they say so. PET-MAD ran with D3 dispersion. The slab is Rh64, with its lowest 32 atoms held, in a cell of 1.01 nm² by 22.5 Å, with a dipole correction. Its k-mesh is 2×2 shifted for structures and 3×3 shifted for energies, which are extrapolated from a Gaussian smearing of 0.2 eV. Each energy had a search for lower electronic states. rev-vdW-DF2's also tested for a magnet, and the other methods have spin only where it found one. In a bond or a structure the slab's atoms are marked (s) and the layer's (l), and z is from the slab's highest atom under the layer alone. Atoms count as bonded within 1.22 times the sum of their covalent radii plus 0.1 Å, and hollows of different stacking aren't told apart. Wavenumbers are with the slab held still, so by the reduced mass the stretch of a bond to one of its atoms is too low, by up to about half where that atom is much the lighter. The layer is held still too, so the stretch of a heavy atom's bond to one of its light atoms can be several times too low. The layer's copies are spectators, and whatever the equation names is added to them. Every structure has that same count, which stay whole on the slab but are arranged anew, and its energy is taken against the layer alone, as its own search arranged it, which needn't be the lowest way. What is added can squeeze the spectators into the rest of a small cell, which can cost more than on a wide face at this coverage. Only a metal atom that is added, bare or in a complex, may bond to spectators, and not if one of its ligands is their like. Any other bond to one counts as another species, and so as another step. Whether such a layer would form, or last at a process's temperature, isn't tested here. Each reactant and product is at its lowest found, in a cell of its own with the whole layer.", "the_layer_alone_in_rev-vdW-DF2": {"copies_by_their_bonds": {"F to 2 Rh": 4, "F to 1 Rh": 3, "F to 3 Rh": 3}}, "search": "The learned potential PET-MAD began 18 scans and 40 guesses with the bonds half made, tried tops in 64 further arrangements of the spectators, and refined the lowest. DFT tried 2 of its lowest paths, and a lower one may exist. Moves between sites, of the spectators too, are taken to be faster than the step.", "known_errors": ["Against 15 barriers of small molecules on Ru, Rh, Ir and NiAl, derived from measurements (three are those of functionals that match molecular beams, one of them RPBE), the mean absolute error was 0.41 eV (46% of the mean size) in rev-vdW-DF2, 0.50 (55%) in r²SCAN+rVV10, 0.35 (39%) in optB88-vdW and 0.16 (18%) in RPBE. On average rev-vdW-DF2 put the 7 from the gas 0.56 eV (77%) too low, the 5 splittings on the surface 0.29 eV (31%) too low and the 3 recombinations 0.28 eV (22%) too high. In rev-vdW-DF2, 29 differences between them of over 0.2 eV (0.87 on average) were 58% off, and 86% had the right sign. So rev-vdW-DF2 missed our pass mark (0.2 eV and 25%, with differences under 50% off and 85% right in sign). RPBE met it. Trends between faces are barely tested. No measured case had a halogen, a precursor or a large ligand, or was on Mo or a silicide.", "That check is of clean faces. Among spectators only two values were checked, water's binding among O on Ru and CO's barrier to burning among O on Rh (with 0.44 of a layer, against the measured 0.5), and the mean absolute error was 0.18 eV (20% of the mean size) in rev-vdW-DF2, 0.33 (37%) in r²SCAN+rVV10, 0.18 (21%) in optB88-vdW and 0.27 (30%) in RPBE. These are too few for a pass.", "A lower arrangement may exist. A fragment that is no step's reactant has seldom had such a start.", "Of 161 random states and tops on covered faces, a search twice as long from another seed found one lower by over 0.1 eV for 29 (18%), by 1.12 eV at most, and only a higher one for 25. It found one for 1 of the 2 that had none.", "In 14 random cases with no spin in the narrower cells, VASP's r²SCAN+rVV10 gave the saddles' heights over their two ends within 0.008 eV of this program's on average (1.0% of their mean size), and 0.04 eV at worst."], "outcome": "The top is a saddle that was converged on DFT's forces, with a negative curvature along its mode. DFT relaxations from its two sides gave the structures before and after it. Those could stop at 0.05 eV/Å, so either may be a shelf and no true minimum.", "top_above_the_reactants_eV": {"covered": {"rev-vdW-DF2": 0.62, "r²SCAN+rVV10": 0.7, "optB88-vdW": 0.64, "RPBE": 0.55, "range": "0.15 eV, 24% of their mean size (0.08 eV without RPBE)"}, "clean": {"rev-vdW-DF2": 0.03, "r²SCAN+rVV10": 0.19, "optB88-vdW": 0.04, "RPBE": -0.2}}, "top_above_the_products_eV": {"covered": {"rev-vdW-DF2": 0.77, "r²SCAN+rVV10": 0.84, "optB88-vdW": 0.72, "RPBE": 0.66, "range": "0.18 eV, 24% of their mean size (0.12 eV without RPBE)"}, "clean": {"rev-vdW-DF2": 0.23, "r²SCAN+rVV10": 0.23, "optB88-vdW": 0.19, "RPBE": 0.21}}, "reaction_energy_eV": {"covered": {"rev-vdW-DF2": -0.15, "r²SCAN+rVV10": -0.14, "optB88-vdW": -0.08, "RPBE": -0.11, "range": "0.07 eV, 58% of their mean size (0.07 eV without RPBE)", "signs": "agree"}, "clean": {"rev-vdW-DF2": -0.19, "r²SCAN+rVV10": -0.04, "optB88-vdW": -0.15, "RPBE": -0.42}}, "rise_of_the_top_from_the_clean_face_eV": {"rev-vdW-DF2": -0.8, "r²SCAN+rVV10": -0.89, "optB88-vdW": -0.83, "RPBE": -0.26, "range": "0.63 eV, 91% of their mean size (0.09 eV without RPBE)", "signs": "agree"}, "rates": {"about": "By transition-state theory, at kT/h over the highest in free energy of the top and the two sides, with no tunnelling, diffusion or count of equivalent paths. Where two fragments meet, a constant is per site, and is to be multiplied by both coverages. The adsorbate's atoms vibrate harmonically on a rigid slab, with imaginary modes and those under 50 cm⁻¹ raised to that, which understates the entropy of what is loosely bound. They leave out the layer's own vibrations and the entropy of its arrangements.", "°C": [200, 300, 400], "forward": {"rev-vdW-DF2_zero_point_change_to_the_top_eV": -0.1, "rev-vdW-DF2_prefactor_over_the_top_at_300_°C_per_s": "5.3e+12", "log10_rate_constant_per_s": {"rev-vdW-DF2": [7.2, 8.2, 8.9], "r²SCAN+rVV10": [6.2, 7.4, 8.3], "optB88-vdW": [7.0, 8.0, 8.8], "RPBE": [7.9, 8.8, 9.4], "range": [1.7, 1.4, 1.1], "range_without_RPBE": [1.0, 0.8, 0.6]}}, "backward": {"rev-vdW-DF2_zero_point_change_to_the_top_eV": 0.01, "rev-vdW-DF2_prefactor_over_the_top_at_300_°C_per_s": "2.5e+13", "log10_rate_constant_per_s": {"rev-vdW-DF2": [5.0, 6.5, 7.6], "r²SCAN+rVV10": [4.2, 5.9, 7.1], "optB88-vdW": [5.5, 7.0, 8.0], "RPBE": [6.1, 7.5, 8.4], "range": [1.9, 1.6, 1.3], "range_without_RPBE": [1.3, 1.1, 0.9]}}}, "in_rev-vdW-DF2": {"apart": {"N2H4*": "N to 1 Rh (×2)", "F*": "F to 1 Rh", "HF*": "F to 1 Rh", "NH2NH*": "N to 2 Rh; N to 1 Rh"}, "along_the_path": {"before": {"eV_against_the_top_on_the_structures_mesh": -0.63, "parting_N4–H6_Å": 1.04, "forming_H6–F7_Å": 2.04, "bonded": "N to 1 Rh (×2); F to 1 Rh"}, "top": {"eV_against_the_top_on_the_structures_mesh": 0.0, "parting_N4–H6_Å": 2.02, "forming_H6–F7_Å": 0.97, "bonded": "N to 1 Rh (×2); F to 1 Rh"}, "after": {"eV_against_the_top_on_the_structures_mesh": -0.17, "parting_N4–H6_Å": 2.62, "forming_H6–F7_Å": 1.07, "bonded": "N to 1 Rh (×2); F to 1 Rh"}}, "at_the_top": {"bonds_to_the_slab_Å": {"N1–Rh(s)": [2.11], "N4–Rh(s)": [2.03], "F7–Rh(s)": [2.25]}, "own_bonds_Å": {"N1–H2": 1.04, "N1–H3": 1.04, "N1–N4": 1.41, "N4–H5": 1.04, "H6–F7": 0.97}, "bader_charge_e": 0.23, "bader_charges_e": {"N1": -0.66, "H2": 0.47, "H3": 0.49, "N4": -0.55, "H5": 0.43, "H6": 0.72, "F7": -0.68}, "work_function_eV": {"the_layer_alone": 7.8, "with_it": 7.01}, "wavenumbers_cm-1": "456i 163 175 224 232 279 313 397 514 761 841 918 922 1100 1128 1373 1514 3143 3165 3245 3264", "to_the_nearest_spectators_Å": ["H6–F(l) 1.87", "H5–F(l) 1.97", "H3–F(l) 1.99"], "structure_Å": "N1 0.00 0.00 1.99; H2 -0.50 -0.79 2.45; H3 0.97 0.15 2.33; N4 -0.74 1.20 1.96; H5 -1.68 0.98 2.34; H6 0.23 2.94 2.34; F7 0.00 3.87 2.19; Rh(s) 0.28 -0.56 -0.02; Rh(s) -1.02 1.69 0.01; Rh(s) 0.25 4.06 -0.04; F(l) 1.80 2.02 1.90; F(l) -2.65 -0.67 1.90; F(l) 2.77 -0.58 1.90"}}, "notes": ["HF* is bound differently on the clean face (no bond to the slab), so the two faces' values are of unlike states.", "Where a top lies below the reactants or the products, the barrier is only the rise to the higher of those."], "notes_on_the_results": {"doubts": ["In rev-vdW-DF2 2 of 5 starts of HF* didn't stay as they were. The lowest of those bonded to a spectator, or changed or pushed off one, 0.00 eV above the given state."]}, "run_times": ["a search for a fragment's layers with the learned potential PET-MAD (88 atoms): 1,709 s on 16 vCPUs (AMD EPYC).", "anneals by molecular dynamics, and relaxations with a learned potential, and not DFT (74 atoms): 104 s on one shared H100.", "relaxations with a learned potential, and not DFT (74 atoms): 1 s on one shared H100.", "rev-vdW-DF2 relaxation of a slab in our DFT code, 4 runs (74 atoms): 43 to 80 s each on 16 vCPUs (AMD EPYC).", "rev-vdW-DF2 single point on a slab in our DFT code, with a search for lower electronic states, 3 runs (74 to 81 atoms): 16 to 453 s each on 16 vCPUs (AMD EPYC, Intel Xeon).", "a search for a fragment's poses with the learned potential PET-MAD (70 atoms): 148 s on 16 vCPUs (AMD EPYC).", "a search for a step's saddles with the learned potential PET-MAD, 2 runs (71 to 81 atoms): 1,489 to 2,126 s each on 16 vCPUs (AMD EPYC).", "a search for a fragment's poses among spectators with the learned potential PET-MAD (80 atoms): 384 s on 16 vCPUs (AMD EPYC).", "rev-vdW-DF2 search for a saddle and its ends in our DFT code, with the learned potential PET-MAD choosing the steps (81 atoms): 1,217 s on 16 vCPUs (Intel Xeon).", "r²SCAN+rVV10 single point on a slab in our DFT code, with a search for lower electronic states, 2 runs (74 to 81 atoms): 117 to 509 s each on 16 vCPUs (AMD EPYC, Intel Xeon).", "optB88-vdW single point on a slab in our DFT code, with a search for lower electronic states, 2 runs (74 to 81 atoms): 38 to 71 s each on 16 vCPUs (AMD EPYC, Intel Xeon).", "RPBE single point on a slab in our DFT code, with a search for lower electronic states, 2 runs (74 to 81 atoms): 30 to 38 s each on 16 vCPUs (AMD EPYC).", "rev-vdW-DF2 force constants of an adsorbate by finite differences in our DFT code, 2 runs (81 atoms): 649 to 1,459 s each on 16 vCPUs (Intel Xeon)."]}